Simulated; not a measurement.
{"formula": "MgCr5S8", "space_group": "I-4m2", "property": "infrared spectrum", "method": {"name": "r²SCAN+U (U = 1 eV on Cr), from the harmonic vibrations at Γ and the Born charges, with those charges from Berry phases, and with the electronic permittivity in HSE06", "program": "dft", "known_error": "In our tests of r²SCAN on 200 measured infrared and Raman lines of 41 crystals, half of the frequencies were within 1.6% and nine in ten within 7%, soft ones worst, but no intensity was compared with a measurement; none of those tests was on a magnet or was in r²SCAN+U."}, "notes": ["By symmetry, the optical modes are 6A1 + 3B1, seen in Raman spectra alone; 7B2 + 10E, seen in both Raman and infrared spectra; and 3A2, seen in neither.", "Only a few kinds of bond are examined in naming a mode's motion, so it may also stretch others.", "The lines are at their harmonic, transverse frequencies. Stability away from Γ wasn't calculated. Intensities are areas, averaged over directions and for a mole of the formula as it's written. A relative one has the largest as 100, and is null where symmetry forbids the line. Brackets give the direction of the field that is absorbed. Only the main shares of the kinetic energy are given.", "The remaining notes are on the crystal's structure and ground state.", "r²SCAN can choose the wrong magnetic order, or give one to a crystal that really has none."], "caution": "The crystal's structure or ground state is in some doubt; see the notes after the results.", "values": {"infrared_active_lines": 17, "strongest_line_cm-1": 321, "its_intensity_km_per_mol": 1019, "total_intensity_km_per_mol": 4008, "highest_polar_longitudinal_frequency_cm-1": 412, "lines": [{"frequency_cm-1": 102, "symmetry": "B2 (∥ c)", "relative_intensity": 9, "raman_active": true, "kinetic_energy": "Cr 82%, S 18%"}, {"frequency_cm-1": 129, "symmetry": "A2", "relative_intensity": null, "raman_active": false, "kinetic_energy": "Cr 55%, S 45%"}, {"frequency_cm-1": 136, "symmetry": "E (⊥ c)", "relative_intensity": 0, "raman_active": true, "kinetic_energy": "Cr 57%, S 43%"}, {"frequency_cm-1": 152, "symmetry": "E (⊥ c)", "relative_intensity": 1, "raman_active": true, "kinetic_energy": "Cr 65%, S 33%"}, {"frequency_cm-1": 158, "symmetry": "B2 (∥ c)", "relative_intensity": 5, "raman_active": true, "kinetic_energy": "Mg 48%, S 33%, Cr 19%"}, {"frequency_cm-1": 174, "symmetry": "E (⊥ c)", "relative_intensity": 0, "raman_active": true, "kinetic_energy": "S 41%, Mg 32%, Cr 26%"}, {"frequency_cm-1": 205, "symmetry": "A1", "relative_intensity": null, "raman_active": true, "kinetic_energy": "Cr 76%, S 24%"}, {"frequency_cm-1": 209, "symmetry": "B1", "relative_intensity": null, "raman_active": true, "kinetic_energy": "Cr 76%, S 24%"}, {"frequency_cm-1": 228, "symmetry": "E (⊥ c)", "relative_intensity": 0, "raman_active": true, "kinetic_energy": "S 100%"}, {"frequency_cm-1": 239, "symmetry": "A2", "relative_intensity": null, "raman_active": false, "kinetic_energy": "S 100%"}, {"frequency_cm-1": 247, "symmetry": "A1", "relative_intensity": null, "raman_active": true, "kinetic_energy": "S 98%"}, {"frequency_cm-1": 249, "symmetry": "B1", "relative_intensity": null, "raman_active": true, "kinetic_energy": "S 100%"}, {"frequency_cm-1": 256, "symmetry": "B2 (∥ c)", "relative_intensity": 37, "raman_active": true, "kinetic_energy": "S 60%, Cr 38%"}, {"frequency_cm-1": 280, "symmetry": "E (⊥ c)", "relative_intensity": 0, "raman_active": true, "kinetic_energy": "Cr 55%, S 32%"}, {"frequency_cm-1": 288, "symmetry": "B2 (∥ c)", "relative_intensity": 6, "raman_active": true, "kinetic_energy": "S 44%, Cr 34%, Mg 21%"}, {"frequency_cm-1": 289, "symmetry": "E (⊥ c)", "relative_intensity": 8, "raman_active": true, "kinetic_energy": "S 92%"}, {"frequency_cm-1": 290, "symmetry": "A1", "relative_intensity": null, "raman_active": true, "kinetic_energy": "S 51%, Cr 49%"}, {"frequency_cm-1": 294, "symmetry": "A2", "relative_intensity": null, "raman_active": false, "kinetic_energy": "S 55%, Cr 45%", "motion": "stretches Cr–S"}, {"frequency_cm-1": 301, "symmetry": "B1", "relative_intensity": null, "raman_active": true, "kinetic_energy": "S 76%, Cr 24%", "motion": "stretches Cr–S"}, {"frequency_cm-1": 306, "symmetry": "E (⊥ c)", "relative_intensity": 9, "raman_active": true, "kinetic_energy": "S 58%, Cr 41%", "motion": "stretches Cr–S"}, {"frequency_cm-1": 315, "symmetry": "A1", "relative_intensity": null, "raman_active": true, "kinetic_energy": "Cr 59%, S 41%", "motion": "stretches Cr–S"}, {"frequency_cm-1": 318, "symmetry": "B2 (∥ c)", "relative_intensity": 63, "raman_active": true, "kinetic_energy": "S 52%, Cr 47%", "motion": "stretches Cr–S"}, {"frequency_cm-1": 321, "symmetry": "E (⊥ c)", "relative_intensity": 100, "raman_active": true, "kinetic_energy": "Cr 60%, S 34%", "motion": "stretches Cr–S"}, {"frequency_cm-1": 348, "symmetry": "E (⊥ c)", "relative_intensity": 40, "raman_active": true, "kinetic_energy": "S 61%, Cr 32%", "motion": "stretches Cr–S"}, {"frequency_cm-1": 349, "symmetry": "A1", "relative_intensity": null, "raman_active": true, "kinetic_energy": "S 92%", "motion": "stretches Cr–S"}, {"frequency_cm-1": 353, "symmetry": "B2 (∥ c)", "relative_intensity": 0, "raman_active": true, "kinetic_energy": "S 77%, Cr 16%", "motion": "stretches Cr–S"}, {"frequency_cm-1": 376, "symmetry": "B2 (∥ c)", "relative_intensity": 37, "raman_active": true, "kinetic_energy": "S 68%, Cr 17%, Mg 15%"}, {"frequency_cm-1": 378, "symmetry": "A1", "relative_intensity": null, "raman_active": true, "kinetic_energy": "S 93%"}, {"frequency_cm-1": 394, "symmetry": "E (⊥ c)", "relative_intensity": 78, "raman_active": true, "kinetic_energy": "S 59%, Mg 33%", "motion": "stretches Mg–S"}]}, "structure": {"cell": {"a": 7.321, "c": 9.638}, "sites": [["Mg", "2a", 0, 0, 0], ["Cr", "2c", 0, 0.5, 0.25], ["Cr", "8i", 0.2509, 0, 0.3752], ["S", "8i", 0.2178, 0, 0.6279], ["S", "8i", 0.2825, 0, 0.1286]], "relaxed_in": "r²SCAN", "starting_structure": "a calculated one from the Alexandria database"}, "ground_state": {"method": "r²SCAN", "program": "dft", "energy_above_hull_meV_per_atom": 19, "magnetic_order": "ferromagnetic"}, "notes_on_the_results": {"notes": ["In r²SCAN the gap is under 0.3 eV, so the crystal was relaxed again in r²SCAN+U, with a U of 1 eV on Cr. These results are for that crystal, and the structure that is given is the one from which it began. The new cell is 1.0% larger, and its gap on the k-mesh is 0.41 eV. In our tests HSE06's electronic permittivity was 5% below the measured one in MnO, and 7 to 25% below PBEsol+U's in four oxides.", "The Born charges, as means over directions and each element's atoms, are 2.31 for Mg, 2.09 for Cr and −1.59 for S. A line's dipole needn't follow from the mean Born charges, since their principal values run from 1.28 to 3.46 for Cr and from −1.88 to −1.10 for S.", "The remaining notes are on the crystal's structure and ground state.", "The crystal's relaxation began in space group F-43m with 14 atoms in the primitive cell, and didn't keep that symmetry.", "The gap depends on the magnetic order: on the k-points of the final runs in r²SCAN, an order with opposed spins at +7.7 meV per Cr has a gap about 0.4 eV wider than the given order's.", "Calculated moments can open a gap as narrow as this crystal's in one that is really a metal, as r²SCAN's do in TaSe₂, though a real gap may also be wider."]}, "run_times": {"this_property": ["r²SCAN+U single point, 7 runs (spin-polarised): from 29 s (14 atoms, 144 k-points) to 1.8 min (28 atoms, 36 k-points) on 4 vCPUs, summing to 7.6 min.", "r²SCAN+U single point, 2 runs (28 atoms, spin-polarised): 26 s (72 k-points) and 38 s (128 k-points) on 16 vCPUs (AMD EPYC).", "r²SCAN+U search for the lowest filling of the orbitals (28 atoms, 4 k-points, spin-polarised, light settings): 37 s on 4 vCPUs (AMD EPYC).", "r²SCAN+U relaxation (28 atoms, 36 k-points, spin-polarised, 7 steps): 50 s on 16 vCPUs (Intel Xeon).", "r²SCAN+U single point with band energies, 3 runs (14 atoms, 144 k-points, spin-polarised): from 10 s (bands at 10 k-points) to 24 s (bands at 61 k-points) on 16 vCPUs, summing to 50 s.", "r²SCAN+U finite-difference Γ-point phonons with their ground state (14 atoms, 144 k-points, spin-polarised): 4.5 min on 16 vCPUs (AMD EPYC).", "r²SCAN+U single point with Berry-phase polarisation, 17 runs (14 atoms, 6×6×6 k-mesh, spin-polarised): 13 s to 1.9 min each on 16 vCPUs, summing to 11 min.", "HSE06 single point (14 atoms, 3×3×3 k-mesh, spin-polarised): 47 s on 16 vCPUs (AMD EPYC).", "HSE06 DFPT permittivity and Born charges with their ground state (14 atoms, 3×3×3 k-mesh, further k-points of its own for the field's response, spin-polarised): 5.9 min on 32 vCPUs (Intel Xeon).", "Together these used 8.9 vCPU-hours."]}}